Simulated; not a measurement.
{"formula": "ZnSb2O6", "space_group": "P4_2/mnm", "property": "relaxed structure and ground state", "method": {"name": "LDA", "program": "dft", "in_general": "The crystal is relaxed with density functional theory in a plane-wave PAW code, using LDA, the local density approximation, with spin. DFT starts from a learned potential's guess (PET-MAD or PET-OMat) where that lies near the starting structure, and from the starting structure too where the guess goes far. A few collinear magnetic orders are tried wherever a moment survives, and the relaxation keeps the starting symmetry unless such an order lowers it. All this is at 0 K, for perfectly ordered crystals, without zero-point energy, spin–orbit coupling, a Hubbard U or long-range dispersion forces.", "caveats": ["Its PAW files were made for PBE, and in tests two programs' LDA formation energies typically differed by 0.01 eV per atom, and by 0.02 in oxides."]}, "values": {"volume_Å3_per_atom": 11.08, "density_g_per_cm3": 6.74, "formation_energy_eV_per_atom": -1.721, "band_gap_eV": 1.06, "least_direct_gap_eV": 1.06, "magnetic_order": "none"}, "structure": {"cell": {"a": 4.641, "c": 9.26}, "sites": [["Zn", "2a", 0, 0, 0], ["Sb", "4e", 0, 0, 0.3325], ["O", "4f", 0.3091, 0.3091, 0], ["O", "8j", 0.3021, 0.3021, 0.3284]], "relaxed_in": "LDA", "starting_structure": "a measured one from the Crystallography Open Database", "before_relaxation": {"space_group": "P4_2/mnm", "cell": {"a": 4.664, "c": 9.263}, "sites": [["Zn", "2a", 0, 0, 0], ["Sb", "4e", 0, 0, 0.3322], ["O", "4f", 0.315, 0.315, 0], ["O", "8j", 0.304, 0.304, 0.325]]}}, "measured": ["Measured at an unlisted temperature: a = 4.664 Å and c = 9.263 Å (Ercit et al., The Canadian Mineralogist, 2002; COD 9004697). The relaxed volume is 1.0% smaller. In the measured cell, the relaxed fractional coordinates put every atom within 0.04 Å of its measured place."], "notes_on_the_results": {"notes": ["Relaxed ZnSb₂O₆: space group P4_2/mnm, 18 atoms in the primitive cell, 11.08 Å³ per atom, 6.74 g/cm³", "Neighbours: Zn has 6 O (2 at 2.03 and 4 at 2.05 Å) [ZnO₆ octahedron, angles 79 to 101°]. Sb has 6 O (4 at 1.98 and 2 at 1.99 Å) [SbO₆ octahedron, angles 78 to 100°]. O1 has 2 Sb at 1.99 Å and 1 Zn at 2.03 Å. O2 has 2 Sb at 1.98 Å and 1 Zn at 2.05 Å. The shortest Zn–Sb distance is 3.08 Å and Sb–Sb 3.10 Å.", "Formation energy: −1.721 eV per atom, from hcp Zn (space group P6_3/mmc), rhombohedral Sb (space group R-3m) and O₂ molecules.", "Magnetism: no moments survive from a start with parallel spins.", "Band gap (LDA): 1.06 eV, direct, at Γ. The valence bands are as high at a point near k = (0.43, 0, 0), to within 0.01 eV. Here k is in the reciprocal axes of the conventional cell."]}, "run_times": {"this_calculation": ["LDA single point, 2 runs (18 atoms): 8 s (75 k-points, spin-polarised) and 12 s (192 k-points) on 4 vCPUs.", "LDA relaxation (18 atoms, 75 k-points, 7 steps): 9 s on 4 vCPUs (AMD EPYC).", "LDA single point with band energies, 2 runs (18 atoms, 75 k-points): 8 s (bands at 15 k-points) and 12 s (bands at 58 k-points) on 4 vCPUs (Intel Xeon).", "Together these used 3.3 vCPU-minutes."]}}